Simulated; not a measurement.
{"formula": "Na2GeAs2", "space_group": "Ibam", "property": "band gap", "method": {"name": "HSE06, without phonons or spin–orbit coupling, but for the values that name the coupling", "program": "dft", "known_error": "In our tests on 150 semiconductors to which it gave 1 to 4 eV, HSE06 missed the measured gap by 0.3 eV on average, and was up to about 1 eV too narrow in ionic ones."}, "notes": ["HSE06's band edges were sought on its k-mesh, at points where the ground state's bands lie at or near their edges, and where its own levels pointed to a narrower gap. So a place that symmetry doesn't fix is usually taken from those bands, and is only rough.", "Coordinates of k are in the reciprocal axes of the conventional cell."], "values": {"band_gap_eV": 1.03, "gap_type": "indirect", "valence_top_at": "near k = (0.56, 0, 0)", "conduction_bottom_at": "zone-boundary point k = (0, 1, 0)", "least_direct_gap_eV": 1.31, "least_direct_gap_at": "zone-boundary point k = (0, 1, 0)", "band_gap_with_spin_orbit_eV": 1.03}, "structure": {"cell": {"a": 6.598, "b": 11.599, "c": 6.458}, "sites": [["Na", "8j", 0.1495, 0.3636, 0], ["Ge", "4a", 0, 0, 0.25], ["As", "8j", 0.1959, 0.1129, 0]], "relaxed_in": "r²SCAN+rVV10", "starting_structure": "a calculated one, made by putting other elements into a structure from the Materials Project or the Crystallography Open Database and relaxing it with the learned potential PET-OMat"}, "ground_state": {"method": "r²SCAN+rVV10", "program": "dft", "energy_above_hull_meV_per_atom": 32, "band_gap_eV": 0.56, "magnetic_order": "none"}, "notes_on_the_results": {"notes": ["Spin–orbit coupling doesn't change the gap in r²SCAN on this structure, and so is taken not to change HSE06's."]}, "run_times": {"this_property": ["HSE06 single point with band energies (10 atoms, 75 k-points, bands at 6 k-points): 34 s on 16 vCPUs (Intel Xeon).", "r²SCAN single point, 2 runs (10 atoms): 11 s (36 k-points) and 16 s (144 k-points) on 4 vCPUs (Intel Xeon).", "r²SCAN single point with band energies (10 atoms, 96 k-points, bands at 96 k-points): 10 s on 16 vCPUs (Intel Xeon).", "r²SCAN single point with band energies, 2 runs (10 atoms, 96 k-points): 12 s (bands at 11 k-points) and 14 s (bands at 10 k-points) on 4 vCPUs (Intel Xeon).", "r²SCAN+SOC single point with band energies (10 atoms, 72 k-points, with a search for the band edges over many further k-points): 19 s on 16 vCPUs (AMD EPYC).", "Together these used 20 vCPU-minutes.", "Of these, the runs added for a study of the band edges with spin–orbit coupling (methods run: r²SCAN, r²SCAN+SOC) used 11 vCPU-minutes.", "A calculation may also rest on runs that weren't added for it."]}}